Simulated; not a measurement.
{"material": "amorphous Ti₀.₈Sc₀.₂O₁.₃₈N₀.₃₅ on GaN", "family": "amorphous insulators on GaN and silicon carbide", "design": {"channel": "GaN", "host": "Ti", "guest": "Sc", "share": 0.2, "nitrogen": 0.2}, "what": "one periodic stack of amorphous Ti₀.₈Sc₀.₂O₁.₃₈N₀.₃₅ and GaN(0001), with two interfaces", "formula": "Ga120Sc8Ti33H18N136O63", "method": "Quenched from the melt with the learned potential PET-MAD, and partly relaxed in r²SCAN with the channel's inner planes held. The barriers use this stack's line-up, HSE06 edges for the channel, and dielectric-dependent PBE0 edges for the vibrating glass. The channel is two mirrored halves, whose backs are capped with hydrogen and face each other across a gap.", "check_against_measurements": {"summary": "Barriers for holes were compared with 18 photoemission values from three groups, mostly of simple oxides on GaN. A change of insulator within one group's values was 0.63 eV off, against 1.03 eV for predicting no change, but among the metal oxides alone it was hardly better than predicting no change. Barriers for electrons failed the same check (1.6 eV off, no better than no change), and oxynitrides, the interface's own dipole and the other properties are unchecked.", "properties": {"barrier for holes": {"bar": "missed, with an error in a change of 0.63 eV, where 0.5 was allowed and predicting no change gives 1.03", "least_change_taken_as_resolved": "0.65 eV"}}, "failed": {"barrier for electrons": "an error in a change of 1.63 eV, against a bar of 0.50 and 1.60 for predicting no change"}}, "known_limit": "Against 12 measured cases on GaN and SiC, ten of this method's conduction edges were within about 0.8 eV, as often high as low. MgO's was about 3 eV too low, and that of an oxide of Al and Ti 1.5 eV too high. So a change in the barrier for electrons between insulators was no better than predicting none.", "caveats": ["By our own rule, a cell is partly crystallised if its cations' strongest Bragg peak is over half a perfect crystal's. Glassy ones have 0.15 to 0.4 of it, and some lie between.", "The hybrid's gaps of these glasses can miss those of real films by about 2 eV either way. Silica's is 9.9 eV against a measured 8.9 (Afanas'ev and Stesmans, 2000), and MgO's barriers on GaN are 2.3 eV for holes and 0.1 for electrons, against a measured 1.2 and 2.8 (Supardan and colleagues, 2019)."], "against_photoemission": "This very pair wasn't compared. In the check's TiO₂ on GaN, the insulator's conduction edge over the channel's valence edge is 0.53 eV above one group's measured value, and the barrier for holes is 0.34 eV above one group's measured value. Nitrogen moves the valence edge, and this design may miss by another amount.", "quench_ps": 14.1, "partly_crystallised": false, "strongest_bragg_peak_of_the_cations": 0.241, "barriers_ev": {"electrons": 0.941, "holes": -0.571}, "r2scan_gap_at_one_k_point_ev": 1.69, "largest_force_left_ev_angstrom": 0.066, "structure_from_learned_potential": {"lattice_angstrom": [[9.567, 5.524, 0.0], [-9.567, 5.524, 0.0], [0.0, 0.0, 46.098]], "sites_fractional": [["Ga", 0.0072, 0.5088, 0.6097], ["Ga", 0.172, 0.84, 0.6075], ["Ga", 0.0063, 0.0052, 0.6069], ["Ga", 0.1738, 0.3406, 0.6085], ["Ga", 0.3374, 0.6731, 0.6083], ["Ga", 0.337, 0.1733, 0.6081], ["Ga", 0.5045, 0.5086, 0.6078], ["Ga", 0.6738, 0.8409, 0.6079], ["Ga", 0.5044, 0.0059, 0.6092], ["Ga", 0.6698, 0.3356, 0.6071], ["Ga", 0.839, 0.6732, 0.6069], ["Ga", 0.8358, 0.1713, 0.6086], ["N", 0.1717, 0.6728, 0.5941], ["N", 0.3392, 0.0073, 0.5943], ["N", 0.1714, 0.1738, 0.5942], ["N", 0.337, 0.507, 0.5941], ["N", 0.5051, 0.8391, 0.5955], ["N", 0.5041, 0.3404, 0.5951], ["N", 0.6718, 0.6732, 0.5939], ["N", 0.8398, 0.0072, 0.5943], ["N", 0.6699, 0.1686, 0.5938], ["N", 0.8385, 0.5044, 0.5953], ["N", 0.0053, 0.8385, 0.5935], ["N", 0.0043, 0.3394, 0.5963], ["Ga", 0.1673, 0.6673, 0.5522], ["Ga", 0.3343, 0.0009, 0.5522], ["Ga", 0.1674, 0.1677, 0.552], ["Ga", 0.3336, 0.5009, 0.5521], ["Ga", 0.5005, 0.8341, 0.5526], ["Ga", 0.5002, 0.3342, 0.5524], ["Ga", 0.6672, 0.6675, 0.5519], ["Ga", 0.8341, 0.001, 0.5521], ["Ga", 0.6668, 0.1661, 0.552], ["Ga", 0.8345, 0.5006, 0.5524], ["Ga", 0.0009, 0.834, 0.5517], ["Ga", 0.0006, 0.3343, 0.5529], ["N", 0.0, 0.5, 0.5384], ["N", 0.1667, 0.8333, 0.5384], ["N", 0.0, 0.0, 0.5384], ["N", 0.1667, 0.3333, 0.5384], ["N", 0.3333, 0.6667, 0.5384], ["N", 0.3333, 0.1667, 0.5384], ["N", 0.5, 0.5, 0.5384], ["N", 0.6667, 0.8333, 0.5384], ["N", 0.5, 0.0, 0.5384], ["N", 0.6667, 0.3333, 0.5384], ["N", 0.8333, 0.6667, 0.5384], ["N", 0.8333, 0.1667, 0.5384], ["Ga", 0.0, 0.5, 0.496], ["Ga", 0.1667, 0.8333, 0.496], ["Ga", 0.0, 0.0, 0.496], ["Ga", 0.1667, 0.3333, 0.496], ["Ga", 0.3333, 0.6667, 0.496], ["Ga", 0.3333, 0.1667, 0.496], ["Ga", 0.5, 0.5, 0.496], ["Ga", 0.6667, 0.8333, 0.496], ["Ga", 0.5, 0.0, 0.496], ["Ga", 0.6667, 0.3333, 0.496], ["Ga", 0.8333, 0.6667, 0.496], ["Ga", 0.8333, 0.1667, 0.496], ["N", 0.1667, 0.6667, 0.4821], ["N", 0.3333, 1.0, 0.4821], ["N", 0.1667, 0.1667, 0.4821], ["N", 0.3333, 0.5, 0.4821], ["N", 0.5, 0.8333, 0.4821], ["N", 0.5, 0.3333, 0.4821], ["N", 0.6667, 0.6667, 0.4821], ["N", 0.8333, 1.0, 0.4821], ["N", 0.6667, 0.1667, 0.4821], ["N", 0.8333, 0.5, 0.4821], ["N", 0.0, 0.8333, 0.4821], ["N", 1.0, 0.3333, 0.4821], ["Ga", 0.1667, 0.6667, 0.4396], ["Ga", 0.3333, 1.0, 0.4396], ["Ga", 0.1667, 0.1667, 0.4396], ["Ga", 0.3333, 0.5, 0.4396], ["Ga", 0.5, 0.8333, 0.4396], ["Ga", 0.5, 0.3333, 0.4396], ["Ga", 0.6667, 0.6667, 0.4396], ["Ga", 0.8333, 1.0, 0.4396], ["Ga", 0.6667, 0.1667, 0.4396], ["Ga", 0.8333, 0.5, 0.4396], ["Ga", 0.0, 0.8333, 0.4396], ["Ga", 1.0, 0.3333, 0.4396], ["N", 0.0, 0.5, 0.4257], ["N", 0.1667, 0.8333, 0.4257], ["N", 0.0, 0.0, 0.4257], ["N", 0.1667, 0.3333, 0.4257], ["N", 0.3333, 0.6667, 0.4257], ["N", 0.3333, 0.1667, 0.4257], ["N", 0.5, 0.5, 0.4257], ["N", 0.6667, 0.8333, 0.4257], ["N", 0.5, 0.0, 0.4257], ["N", 0.6667, 0.3333, 0.4257], ["N", 0.8333, 0.6667, 0.4257], ["N", 0.8333, 0.1667, 0.4257], ["Ga", 0.0, 0.5, 0.3833], ["Ga", 0.1667, 0.8333, 0.3833], ["Ga", 0.0, 0.0, 0.3833], ["Ga", 0.1667, 0.3333, 0.3833], ["Ga", 0.3333, 0.6667, 0.3833], ["Ga", 0.3333, 0.1667, 0.3833], ["Ga", 0.5, 0.5, 0.3833], ["Ga", 0.6667, 0.8333, 0.3833], ["Ga", 0.5, 0.0, 0.3833], ["Ga", 0.6667, 0.3333, 0.3833], ["Ga", 0.8333, 0.6667, 0.3833], ["Ga", 0.8333, 0.1667, 0.3833], ["N", 0.1667, 0.6667, 0.3694], ["N", 0.3333, 1.0, 0.3694], ["N", 0.1667, 0.1667, 0.3694], ["N", 0.3333, 0.5, 0.3694], ["N", 0.5, 0.8333, 0.3694], ["N", 0.5, 0.3333, 0.3694], ["N", 0.6667, 0.6667, 0.3694], ["N", 0.8333, 1.0, 0.3694], ["N", 0.6667, 0.1667, 0.3694], ["N", 0.8333, 0.5, 0.3694], ["N", 0.0, 0.8333, 0.3694], ["N", 1.0, 0.3333, 0.3694], ["H", 0.3333, 1.0, 0.3473], ["H", 0.1667, 0.1667, 0.3473], ["H", 0.3333, 0.5, 0.3473], ["H", 0.5, 0.8333, 0.3473], ["H", 0.6667, 0.6667, 0.3473], ["H", 0.6667, 0.1667, 0.3473], ["H", 0.8333, 0.5, 0.3473], ["H", 0.0, 0.8333, 0.3473], ["H", 1.0, 0.3333, 0.3473], ["Ga", 0.9956, 0.4966, 0.0001], ["Ga", 0.1626, 0.8295, 0.0008], ["Ga", 0.995, 0.9992, 0.0011], ["Ga", 0.1597, 0.3326, 0.0028], ["Ga", 0.3248, 0.6643, 0.0001], ["Ga", 0.3275, 0.171, 0.9978], ["Ga", 0.4941, 0.5005, 0.9977], ["Ga", 0.6638, 0.8329, 0.9993], ["Ga", 0.4976, 0.0004, 0.0067], ["Ga", 0.6617, 0.3354, 0.9994], ["Ga", 0.8293, 0.6653, 0.0016], ["Ga", 0.8341, 0.1672, 0.999], ["N", 0.1614, 0.6643, 0.0146], ["N", 0.3296, 0.0025, 0.0122], ["N", 0.1614, 0.1644, 0.0144], ["N", 0.3314, 0.502, 0.014], ["N", 0.4955, 0.8315, 0.0137], ["N", 0.4943, 0.3337, 0.0133], ["N", 0.6609, 0.6653, 0.0134], ["N", 0.8271, 0.9973, 0.0145], ["N", 0.6651, 0.1689, 0.0127], ["N", 0.8304, 0.4983, 0.0139], ["N", 0.9975, 0.8323, 0.0143], ["N", 0.9942, 0.3331, 0.0152], ["Ga", 0.1658, 0.6657, 0.0567], ["Ga", 0.3313, 0.0009, 0.0566], ["Ga", 0.1661, 0.1662, 0.0566], ["Ga", 0.3341, 0.5005, 0.0564], ["Ga", 0.4998, 0.8314, 0.057], ["Ga", 0.499, 0.3338, 0.0557], ["Ga", 0.6653, 0.666, 0.0561], ["Ga", 0.8326, 0.9996, 0.0564], ["Ga", 0.6689, 0.1691, 0.0566], ["Ga", 0.8335, 0.4998, 0.0564], ["Ga", 0.9995, 0.8332, 0.0566], ["Ga", 0.9993, 0.3336, 0.0569], ["N", 0.0, 0.5, 0.0702], ["N", 0.1667, 0.8333, 0.0702], ["N", 0.0, 0.0, 0.0702], ["N", 0.1667, 0.3333, 0.0702], ["N", 0.3333, 0.6667, 0.0702], ["N", 0.3333, 0.1667, 0.0702], ["N", 0.5, 0.5, 0.0702], ["N", 0.6667, 0.8333, 0.0702], ["N", 0.5, 0.0, 0.0702], ["N", 0.6667, 0.3333, 0.0702], ["N", 0.8333, 0.6667, 0.0702], ["N", 0.8333, 0.1667, 0.0702], ["Ga", 0.0, 0.5, 0.1127], ["Ga", 0.1667, 0.8333, 0.1127], ["Ga", 0.0, 0.0, 0.1127], ["Ga", 0.1667, 0.3333, 0.1127], ["Ga", 0.3333, 0.6667, 0.1127], ["Ga", 0.3333, 0.1667, 0.1127], ["Ga", 0.5, 0.5, 0.1127], ["Ga", 0.6667, 0.8333, 0.1127], ["Ga", 0.5, 0.0, 0.1127], ["Ga", 0.6667, 0.3333, 0.1127], ["Ga", 0.8333, 0.6667, 0.1127], ["Ga", 0.8333, 0.1667, 0.1127], ["N", 0.1667, 0.6667, 0.1266], ["N", 0.3333, 1.0, 0.1266], ["N", 0.1667, 0.1667, 0.1266], ["N", 0.3333, 0.5, 0.1266], ["N", 0.5, 0.8333, 0.1266], ["N", 0.5, 0.3333, 0.1266], ["N", 0.6667, 0.6667, 0.1266], ["N", 0.8333, 1.0, 0.1266], ["N", 0.6667, 0.1667, 0.1266], ["N", 0.8333, 0.5, 0.1266], ["N", 0.0, 0.8333, 0.1266], ["N", 1.0, 0.3333, 0.1266], ["Ga", 0.1667, 0.6667, 0.169], ["Ga", 0.3333, 1.0, 0.169], ["Ga", 0.1667, 0.1667, 0.169], ["Ga", 0.3333, 0.5, 0.169], ["Ga", 0.5, 0.8333, 0.169], ["Ga", 0.5, 0.3333, 0.169], ["Ga", 0.6667, 0.6667, 0.169], ["Ga", 0.8333, 1.0, 0.169], ["Ga", 0.6667, 0.1667, 0.169], ["Ga", 0.8333, 0.5, 0.169], ["Ga", 0.0, 0.8333, 0.169], ["Ga", 1.0, 0.3333, 0.169], ["N", 0.0, 0.5, 0.1829], ["N", 0.1667, 0.8333, 0.1829], ["N", 0.0, 0.0, 0.1829], ["N", 0.1667, 0.3333, 0.1829], ["N", 0.3333, 0.6667, 0.1829], ["N", 0.3333, 0.1667, 0.1829], ["N", 0.5, 0.5, 0.1829], ["N", 0.6667, 0.8333, 0.1829], ["N", 0.5, 0.0, 0.1829], ["N", 0.6667, 0.3333, 0.1829], ["N", 0.8333, 0.6667, 0.1829], ["N", 0.8333, 0.1667, 0.1829], ["Ga", 0.0, 0.5, 0.2254], ["Ga", 0.1667, 0.8333, 0.2254], ["Ga", 0.0, 0.0, 0.2254], ["Ga", 0.1667, 0.3333, 0.2254], ["Ga", 0.3333, 0.6667, 0.2254], ["Ga", 0.3333, 0.1667, 0.2254], ["Ga", 0.5, 0.5, 0.2254], ["Ga", 0.6667, 0.8333, 0.2254], ["Ga", 0.5, 0.0, 0.2254], ["Ga", 0.6667, 0.3333, 0.2254], ["Ga", 0.8333, 0.6667, 0.2254], ["Ga", 0.8333, 0.1667, 0.2254], ["N", 0.1667, 0.6667, 0.2392], ["N", 0.3333, 1.0, 0.2392], ["N", 0.1667, 0.1667, 0.2392], ["N", 0.3333, 0.5, 0.2392], ["N", 0.5, 0.8333, 0.2392], ["N", 0.5, 0.3333, 0.2392], ["N", 0.6667, 0.6667, 0.2392], ["N", 0.8333, 1.0, 0.2392], ["N", 0.6667, 0.1667, 0.2392], ["N", 0.8333, 0.5, 0.2392], ["N", 0.0, 0.8333, 0.2392], ["N", 1.0, 0.3333, 0.2392], ["H", 0.3333, 1.0, 0.2614], ["H", 0.1667, 0.1667, 0.2614], ["H", 0.3333, 0.5, 0.2614], ["H", 0.5, 0.8333, 0.2614], ["H", 0.6667, 0.6667, 0.2614], ["H", 0.6667, 0.1667, 0.2614], ["H", 0.8333, 0.5, 0.2614], ["H", 0.0, 0.8333, 0.2614], ["H", 1.0, 0.3333, 0.2614], ["N", 0.1818, 0.8529, 0.6487], ["Ti", 0.3546, 0.5226, 0.6706], ["O", 0.1637, 0.3455, 0.963], ["O", 0.123, 0.6373, 0.8116], ["O", 0.9131, 0.5304, 0.8624], ["O", 0.4878, 0.8985, 0.8443], ["Sc", 0.0056, 0.5666, 0.7768], ["N", 0.0315, 0.6926, 0.9083], ["N", 0.0454, 0.8923, 0.7436], ["O", 0.7064, 0.5232, 0.9044], ["Sc", 0.4503, 0.3753, 0.7817], ["N", 0.3654, 0.0144, 0.7495], ["Ti", 0.6958, 0.219, 0.7821], ["O", 0.3194, 0.8658, 0.695], ["N", 0.1337, 0.0002, 0.8075], ["Ti", 0.0232, 0.2999, 0.7783], ["Ti", 0.3472, 0.0262, 0.6694], ["O", 0.7027, 0.8593, 0.648], ["Sc", 0.4771, 0.7021, 0.9357], ["Ti", 0.2999, 0.7551, 0.8228], ["Ti", 0.4969, 0.7896, 0.8752], ["O", 0.9804, 0.1455, 0.7572], ["O", 0.8809, 0.5759, 0.7397], ["O", 0.3302, 0.672, 0.6494], ["O", 0.521, 0.3624, 0.7395], ["O", 0.6225, 0.0271, 0.788], ["O", 0.2159, 0.3577, 0.6482], ["N", 0.8843, 0.3455, 0.7862], ["O", 0.3344, 0.3741, 0.6946], ["Ti", 0.0567, 0.0346, 0.7694], ["O", 0.8673, 0.8143, 0.907], ["O", 0.075, 0.4249, 0.8639], ["O", 0.3275, 0.1676, 0.6486], ["N", 0.5883, 0.5643, 0.8018], ["O", 0.3598, 0.2362, 0.8173], ["O", 0.2729, 0.6013, 0.7014], ["Ti", 0.6623, 0.5068, 0.9427], ["Ti", 0.2983, 0.6139, 0.7449], ["Ti", 0.8321, 0.0015, 0.9432], ["O", 0.708, 0.5661, 0.6951], ["O", 0.1456, 0.8061, 0.9608], ["O", 0.0323, 0.7092, 0.6933], ["Sc", 0.4954, 0.8407, 0.6948], ["O", 0.185, 0.7265, 0.7489], ["Ti", 0.8672, 0.648, 0.8854], ["N", 0.3017, 0.6564, 0.8583], ["O", 0.0222, 0.1614, 0.6889], ["O", 0.4716, 0.818, 0.737], ["Ti", 0.0691, 0.8911, 0.842], ["Ti", 0.8438, 0.0288, 0.6746], ["O", 0.5389, 0.2395, 0.7842], ["Ti", 0.3166, 0.0812, 0.7923], ["Ti", 0.8875, 0.9537, 0.8811], ["Ti", 0.4459, 0.9041, 0.7709], ["O", 0.6566, 0.3618, 0.96], ["O", 0.6734, 0.8214, 0.809], ["Ti", 0.2733, 0.4823, 0.8781], ["Sc", 0.989, 0.817, 0.9398], ["O", 0.5131, 0.1567, 0.695], ["N", 0.8589, 0.161, 0.9595], ["Ti", 0.5113, 0.1925, 0.7351], ["Ti", 0.039, 0.8806, 0.6718], ["O", 0.4872, 0.8522, 0.9094], ["Ti", 0.7091, 0.7107, 0.6688], ["Ti", 0.1365, 0.6469, 0.9396], ["Ti", 0.2019, 0.8778, 0.7295], ["Ti", 0.1861, 0.1965, 0.8342], ["Ti", 0.7698, 0.7193, 0.8141], ["N", 0.8734, 0.759, 0.8498], ["O", 0.7047, 0.8953, 0.8669], ["O", 0.8724, 0.6501, 0.7906], ["O", 0.5331, 0.6731, 0.6917], ["N", 0.3901, 0.727, 0.7883], ["O", 0.8536, 0.861, 0.6893], ["O", 0.5136, 0.5527, 0.6469], ["N", 0.4883, 0.5056, 0.9545], ["O", 0.6549, 0.8391, 0.9585], ["O", 0.8196, 0.1578, 0.649], ["Sc", 0.6776, 0.9907, 0.8303], ["O", 0.0235, 0.0139, 0.6472], ["O", 0.1708, 0.8071, 0.8558], ["O", 0.3438, 0.9305, 0.8028], ["O", 0.0115, 0.4964, 0.9593], ["O", 0.3088, 0.1937, 0.9585], ["O", 0.2528, 0.1712, 0.7654], ["O", 0.0913, 0.2486, 0.8098], ["O", 0.8193, 0.6582, 0.9607], ["O", 0.0435, 0.5499, 0.649], ["O", 0.2144, 0.3433, 0.9099], ["O", 0.675, 0.308, 0.6461], ["Ti", 0.5479, 0.6817, 0.7802], ["O", 0.6739, 0.1999, 0.7429], ["Ti", 0.303, 0.3417, 0.9433], ["Ti", 0.8849, 0.3424, 0.8646], ["N", 0.1884, 0.0227, 0.6923], ["O", 0.4993, 0.0162, 0.6495], ["O", 0.7758, 0.1947, 0.8404], ["O", 0.1281, 0.4726, 0.7598], ["O", 0.8587, 0.3101, 0.9017], ["Ti", 0.6912, 0.2062, 0.673], ["Sc", 0.5354, 0.5326, 0.7222], ["Sc", 0.9962, 0.2953, 0.9276], ["O", 0.6824, 0.6992, 0.7479], ["O", 0.8433, 0.6998, 0.6467], ["O", 0.6966, 0.0197, 0.6939], ["O", 0.9729, 0.9702, 0.9612], ["N", 0.0717, 0.0441, 0.861], ["N", 0.9133, 0.0862, 0.9082], ["Ti", 0.8676, 0.743, 0.7568], ["O", 0.3145, 0.6804, 0.96], ["N", 0.4039, 0.5304, 0.7551], ["Ti", 0.1948, 0.2034, 0.6765], ["O", 0.8848, 0.8754, 0.7846], ["Ti", 0.8563, 0.5402, 0.702], ["Ti", 0.1756, 0.6908, 0.6698], ["Ti", 0.1175, 0.629, 0.8736], ["O", 0.8132, 0.3608, 0.6947], ["O", 0.1825, 0.5723, 0.9087], ["O", 0.4563, 0.6123, 0.8945], ["O", 0.2863, 0.366, 0.8538]]}, "structure_after_r2scan": {"lattice_angstrom": [[9.567, 5.524, 0.0], [-9.567, 5.524, 0.0], [0.0, 0.0, 46.098]], "sites_fractional": [["Ga", 0.0044, 0.5047, 0.6098], ["Ga", 0.1701, 0.8376, 0.6072], ["Ga", 0.0049, 0.0024, 0.6073], ["Ga", 0.1724, 0.3373, 0.6093], ["Ga", 0.3367, 0.6698, 0.6096], ["Ga", 0.3357, 0.1698, 0.6083], ["Ga", 0.504, 0.5057, 0.6083], ["Ga", 0.6723, 0.8373, 0.6082], ["Ga", 0.5023, 0.0032, 0.6091], ["Ga", 0.6685, 0.3326, 0.6075], ["Ga", 0.8375, 0.6698, 0.607], ["Ga", 0.8336, 0.1673, 0.6091], ["N", 0.1711, 0.6696, 0.5944], ["N", 0.3376, 0.0047, 0.594], ["N", 0.1702, 0.1712, 0.5944], ["N", 0.3361, 0.5043, 0.5948], ["N", 0.5034, 0.8358, 0.5958], ["N", 0.5029, 0.3375, 0.5952], ["N", 0.6707, 0.6706, 0.5939], ["N", 0.8383, 0.004, 0.5946], ["N", 0.669, 0.1662, 0.5939], ["N", 0.8365, 0.5011, 0.5951], ["N", 0.0032, 0.836, 0.5935], ["N", 0.0028, 0.3357, 0.5965], ["Ga", 0.1675, 0.6669, 0.5525], ["Ga", 0.3342, 0.0008, 0.5522], ["Ga", 0.1673, 0.1676, 0.5523], ["Ga", 0.3335, 0.5008, 0.5526], ["Ga", 0.5001, 0.8336, 0.5529], ["Ga", 0.5002, 0.334, 0.5526], ["Ga", 0.667, 0.6672, 0.5521], ["Ga", 0.8339, 0.0007, 0.5524], ["Ga", 0.6668, 0.166, 0.5522], ["Ga", 0.8342, 0.5002, 0.5525], ["Ga", 0.0005, 0.8338, 0.5518], ["Ga", 0.0004, 0.3337, 0.5533], ["N", 0.0, 0.5, 0.5384], ["N", 0.1667, 0.8333, 0.5384], ["N", 0.0, 0.0, 0.5384], ["N", 0.1667, 0.3333, 0.5384], ["N", 0.3333, 0.6667, 0.5384], ["N", 0.3333, 0.1667, 0.5384], ["N", 0.5, 0.5, 0.5384], ["N", 0.6667, 0.8333, 0.5384], ["N", 0.5, 0.0, 0.5384], ["N", 0.6667, 0.3333, 0.5384], ["N", 0.8333, 0.6667, 0.5384], ["N", 0.8333, 0.1667, 0.5384], ["Ga", 0.0, 0.5, 0.496], ["Ga", 0.1667, 0.8333, 0.496], ["Ga", 0.0, 0.0, 0.496], ["Ga", 0.1667, 0.3333, 0.496], ["Ga", 0.3333, 0.6667, 0.496], ["Ga", 0.3333, 0.1667, 0.496], ["Ga", 0.5, 0.5, 0.496], ["Ga", 0.6667, 0.8333, 0.496], ["Ga", 0.5, 0.0, 0.496], ["Ga", 0.6667, 0.3333, 0.496], ["Ga", 0.8333, 0.6667, 0.496], ["Ga", 0.8333, 0.1667, 0.496], ["N", 0.1667, 0.6667, 0.4821], ["N", 0.3333, 1.0, 0.4821], ["N", 0.1667, 0.1667, 0.4821], ["N", 0.3333, 0.5, 0.4821], ["N", 0.5, 0.8333, 0.4821], ["N", 0.5, 0.3333, 0.4821], ["N", 0.6667, 0.6667, 0.4821], ["N", 0.8333, 1.0, 0.4821], ["N", 0.6667, 0.1667, 0.4821], ["N", 0.8333, 0.5, 0.4821], ["N", 0.0, 0.8333, 0.4821], ["N", 1.0, 0.3333, 0.4821], ["Ga", 0.1667, 0.6667, 0.4396], ["Ga", 0.3333, 1.0, 0.4396], ["Ga", 0.1667, 0.1667, 0.4396], ["Ga", 0.3333, 0.5, 0.4396], ["Ga", 0.5, 0.8333, 0.4396], ["Ga", 0.5, 0.3333, 0.4396], ["Ga", 0.6667, 0.6667, 0.4396], ["Ga", 0.8333, 1.0, 0.4396], ["Ga", 0.6667, 0.1667, 0.4396], ["Ga", 0.8333, 0.5, 0.4396], ["Ga", 0.0, 0.8333, 0.4396], ["Ga", 1.0, 0.3333, 0.4396], ["N", 0.0, 0.5, 0.4257], ["N", 0.1667, 0.8333, 0.4257], ["N", 0.0, 0.0, 0.4257], ["N", 0.1667, 0.3333, 0.4257], ["N", 0.3333, 0.6667, 0.4257], ["N", 0.3333, 0.1667, 0.4257], ["N", 0.5, 0.5, 0.4257], ["N", 0.6667, 0.8333, 0.4257], ["N", 0.5, 0.0, 0.4257], ["N", 0.6667, 0.3333, 0.4257], ["N", 0.8333, 0.6667, 0.4257], ["N", 0.8333, 0.1667, 0.4257], ["Ga", 0.0, 0.5, 0.3833], ["Ga", 0.1667, 0.8333, 0.3833], ["Ga", 0.0, 0.0, 0.3833], ["Ga", 0.1667, 0.3333, 0.3833], ["Ga", 0.3333, 0.6667, 0.3833], ["Ga", 0.3333, 0.1667, 0.3833], ["Ga", 0.5, 0.5, 0.3833], ["Ga", 0.6667, 0.8333, 0.3833], ["Ga", 0.5, 0.0, 0.3833], ["Ga", 0.6667, 0.3333, 0.3833], ["Ga", 0.8333, 0.6667, 0.3833], ["Ga", 0.8333, 0.1667, 0.3833], ["N", 0.1667, 0.6667, 0.3694], ["N", 0.3333, 1.0, 0.3694], ["N", 0.1667, 0.1667, 0.3694], ["N", 0.3333, 0.5, 0.3694], ["N", 0.5, 0.8333, 0.3694], ["N", 0.5, 0.3333, 0.3694], ["N", 0.6667, 0.6667, 0.3694], ["N", 0.8333, 1.0, 0.3694], ["N", 0.6667, 0.1667, 0.3694], ["N", 0.8333, 0.5, 0.3694], ["N", 0.0, 0.8333, 0.3694], ["N", 1.0, 0.3333, 0.3694], ["H", 0.3333, 1.0, 0.3473], ["H", 0.1667, 0.1667, 0.3473], ["H", 0.3333, 0.5, 0.3473], ["H", 0.5, 0.8333, 0.3473], ["H", 0.6667, 0.6667, 0.3473], ["H", 0.6667, 0.1667, 0.3473], ["H", 0.8333, 0.5, 0.3473], ["H", 0.0, 0.8333, 0.3473], ["H", 1.0, 0.3333, 0.3473], ["Ga", 0.9962, 0.4942, 0.0004], ["Ga", 0.1626, 0.8257, 0.0003], ["Ga", 0.9958, 0.9948, 0.0007], ["Ga", 0.1613, 0.3307, 0.0021], ["Ga", 0.3258, 0.6618, 0.0], ["Ga", 0.3285, 0.1673, 0.9986], ["Ga", 0.4952, 0.4966, 0.9975], ["Ga", 0.6641, 0.8294, 0.9993], ["Ga", 0.4988, 0.9982, 0.006], ["Ga", 0.6626, 0.3323, 0.9998], ["Ga", 0.8299, 0.6624, 0.0013], ["Ga", 0.837, 0.1644, 0.9981], ["N", 0.1626, 0.6619, 0.0149], ["N", 0.3301, 0.9987, 0.0125], ["N", 0.1615, 0.1619, 0.0143], ["N", 0.3326, 0.4994, 0.014], ["N", 0.4965, 0.8297, 0.0137], ["N", 0.4954, 0.3308, 0.0138], ["N", 0.6618, 0.6624, 0.0135], ["N", 0.8284, 0.9943, 0.0144], ["N", 0.6673, 0.166, 0.0127], ["N", 0.8309, 0.496, 0.0142], ["N", 0.9983, 0.8286, 0.0144], ["N", 0.9959, 0.3304, 0.015], ["Ga", 0.166, 0.6656, 0.0565], ["Ga", 0.3313, 0.0004, 0.0564], ["Ga", 0.1658, 0.1659, 0.0563], ["Ga", 0.3341, 0.5001, 0.0561], ["Ga", 0.4999, 0.8312, 0.0567], ["Ga", 0.4992, 0.3337, 0.0558], ["Ga", 0.6654, 0.6657, 0.0559], ["Ga", 0.8328, 0.9994, 0.0561], ["Ga", 0.6691, 0.1687, 0.0563], ["Ga", 0.8336, 0.4998, 0.0563], ["Ga", 0.9995, 0.8328, 0.0564], ["Ga", 0.9995, 0.3331, 0.0566], ["N", 0.0, 0.5, 0.0702], ["N", 0.1667, 0.8333, 0.0702], ["N", 0.0, 0.0, 0.0702], ["N", 0.1667, 0.3333, 0.0702], ["N", 0.3333, 0.6667, 0.0702], ["N", 0.3333, 0.1667, 0.0702], ["N", 0.5, 0.5, 0.0702], ["N", 0.6667, 0.8333, 0.0702], ["N", 0.5, 0.0, 0.0702], ["N", 0.6667, 0.3333, 0.0702], ["N", 0.8333, 0.6667, 0.0702], ["N", 0.8333, 0.1667, 0.0702], ["Ga", 0.0, 0.5, 0.1127], ["Ga", 0.1667, 0.8333, 0.1127], ["Ga", 0.0, 0.0, 0.1127], ["Ga", 0.1667, 0.3333, 0.1127], ["Ga", 0.3333, 0.6667, 0.1127], ["Ga", 0.3333, 0.1667, 0.1127], ["Ga", 0.5, 0.5, 0.1127], ["Ga", 0.6667, 0.8333, 0.1127], ["Ga", 0.5, 0.0, 0.1127], ["Ga", 0.6667, 0.3333, 0.1127], ["Ga", 0.8333, 0.6667, 0.1127], ["Ga", 0.8333, 0.1667, 0.1127], ["N", 0.1667, 0.6667, 0.1266], ["N", 0.3333, 1.0, 0.1266], ["N", 0.1667, 0.1667, 0.1266], ["N", 0.3333, 0.5, 0.1266], ["N", 0.5, 0.8333, 0.1266], ["N", 0.5, 0.3333, 0.1266], ["N", 0.6667, 0.6667, 0.1266], ["N", 0.8333, 1.0, 0.1266], ["N", 0.6667, 0.1667, 0.1266], ["N", 0.8333, 0.5, 0.1266], ["N", 0.0, 0.8333, 0.1266], ["N", 1.0, 0.3333, 0.1266], ["Ga", 0.1667, 0.6667, 0.169], ["Ga", 0.3333, 1.0, 0.169], ["Ga", 0.1667, 0.1667, 0.169], ["Ga", 0.3333, 0.5, 0.169], ["Ga", 0.5, 0.8333, 0.169], ["Ga", 0.5, 0.3333, 0.169], ["Ga", 0.6667, 0.6667, 0.169], ["Ga", 0.8333, 1.0, 0.169], ["Ga", 0.6667, 0.1667, 0.169], ["Ga", 0.8333, 0.5, 0.169], ["Ga", 0.0, 0.8333, 0.169], ["Ga", 1.0, 0.3333, 0.169], ["N", 0.0, 0.5, 0.1829], ["N", 0.1667, 0.8333, 0.1829], ["N", 0.0, 0.0, 0.1829], ["N", 0.1667, 0.3333, 0.1829], ["N", 0.3333, 0.6667, 0.1829], ["N", 0.3333, 0.1667, 0.1829], ["N", 0.5, 0.5, 0.1829], ["N", 0.6667, 0.8333, 0.1829], ["N", 0.5, 0.0, 0.1829], ["N", 0.6667, 0.3333, 0.1829], ["N", 0.8333, 0.6667, 0.1829], ["N", 0.8333, 0.1667, 0.1829], ["Ga", 0.0, 0.5, 0.2254], ["Ga", 0.1667, 0.8333, 0.2254], ["Ga", 0.0, 0.0, 0.2254], ["Ga", 0.1667, 0.3333, 0.2254], ["Ga", 0.3333, 0.6667, 0.2254], ["Ga", 0.3333, 0.1667, 0.2254], ["Ga", 0.5, 0.5, 0.2254], ["Ga", 0.6667, 0.8333, 0.2254], ["Ga", 0.5, 0.0, 0.2254], ["Ga", 0.6667, 0.3333, 0.2254], ["Ga", 0.8333, 0.6667, 0.2254], ["Ga", 0.8333, 0.1667, 0.2254], ["N", 0.1667, 0.6667, 0.2392], ["N", 0.3333, 1.0, 0.2392], ["N", 0.1667, 0.1667, 0.2392], ["N", 0.3333, 0.5, 0.2392], ["N", 0.5, 0.8333, 0.2392], ["N", 0.5, 0.3333, 0.2392], ["N", 0.6667, 0.6667, 0.2392], ["N", 0.8333, 1.0, 0.2392], ["N", 0.6667, 0.1667, 0.2392], ["N", 0.8333, 0.5, 0.2392], ["N", 0.0, 0.8333, 0.2392], ["N", 1.0, 0.3333, 0.2392], ["H", 0.3333, 1.0, 0.2614], ["H", 0.1667, 0.1667, 0.2614], ["H", 0.3333, 0.5, 0.2614], ["H", 0.5, 0.8333, 0.2614], ["H", 0.6667, 0.6667, 0.2614], ["H", 0.6667, 0.1667, 0.2614], ["H", 0.8333, 0.5, 0.2614], ["H", 0.0, 0.8333, 0.2614], ["H", 1.0, 0.3333, 0.2614], ["N", 0.1753, 0.8457, 0.6481], ["Ti", 0.3467, 0.5061, 0.6734], ["O", 0.1717, 0.3416, 0.9626], ["O", 0.1161, 0.6011, 0.8116], ["O", 0.9122, 0.5016, 0.8639], ["O", 0.4827, 0.8624, 0.8435], ["Sc", 0.9996, 0.5327, 0.7764], ["N", 0.0292, 0.6723, 0.9089], ["N", 0.0424, 0.8648, 0.7439], ["O", 0.7002, 0.4987, 0.9044], ["Sc", 0.4457, 0.3446, 0.7823], ["N", 0.359, 0.9817, 0.75], ["Ti", 0.6902, 0.1868, 0.78], ["O", 0.3104, 0.8447, 0.6946], ["N", 0.1326, 0.9702, 0.8086], ["Ti", 0.0184, 0.2664, 0.7787], ["Ti", 0.3406, 0.0194, 0.6698], ["O", 0.697, 0.8448, 0.6483], ["Sc", 0.4746, 0.6858, 0.9358], ["Ti", 0.2917, 0.7204, 0.8225], ["Ti", 0.4915, 0.7589, 0.8751], ["O", 0.9743, 0.1123, 0.7577], ["O", 0.8788, 0.55, 0.7387], ["O", 0.3267, 0.6654, 0.6508], ["O", 0.5179, 0.3371, 0.7403], ["O", 0.6186, 0.9981, 0.7884], ["O", 0.2087, 0.3469, 0.649], ["N", 0.878, 0.3106, 0.7863], ["O", 0.3317, 0.3554, 0.6946], ["Ti", 0.0527, 0.0045, 0.7704], ["O", 0.8601, 0.7865, 0.9067], ["O", 0.0678, 0.3861, 0.8681], ["O", 0.323, 0.1562, 0.6484], ["N", 0.5829, 0.5318, 0.8035], ["O", 0.3566, 0.205, 0.8177], ["O", 0.279, 0.5736, 0.7033], ["Ti", 0.6642, 0.4956, 0.9426], ["Ti", 0.2974, 0.5838, 0.7475], ["Ti", 0.8314, 0.9895, 0.9436], ["O", 0.7082, 0.5516, 0.6949], ["O", 0.1446, 0.7961, 0.9609], ["O", 0.0306, 0.6992, 0.6934], ["Sc", 0.4839, 0.8146, 0.6953], ["O", 0.1752, 0.6928, 0.7494], ["Ti", 0.8623, 0.6213, 0.8854], ["N", 0.2928, 0.6243, 0.8591], ["O", 0.012, 0.1469, 0.6894], ["O", 0.4639, 0.7899, 0.7375], ["Ti", 0.0636, 0.8585, 0.8423], ["Ti", 0.8319, 0.0104, 0.6753], ["O", 0.5331, 0.2066, 0.7839], ["Ti", 0.3139, 0.0502, 0.7925], ["Ti", 0.8833, 0.9278, 0.8812], ["Ti", 0.4424, 0.8767, 0.7711], ["O", 0.656, 0.351, 0.9606], ["O", 0.6725, 0.7906, 0.8088], ["Ti", 0.2691, 0.4517, 0.8777], ["Sc", 0.9893, 0.8039, 0.9388], ["O", 0.5023, 0.138, 0.695], ["N", 0.8673, 0.1537, 0.9591], ["Ti", 0.5009, 0.1633, 0.7354], ["Ti", 0.0276, 0.8709, 0.673], ["O", 0.4851, 0.8299, 0.9085], ["Ti", 0.6968, 0.6884, 0.6679], ["Ti", 0.1351, 0.6335, 0.9395], ["Ti", 0.1928, 0.8412, 0.73], ["Ti", 0.1834, 0.1637, 0.8345], ["Ti", 0.7664, 0.6849, 0.8139], ["N", 0.8681, 0.7262, 0.8499], ["O", 0.6998, 0.8633, 0.867], ["O", 0.8697, 0.6171, 0.7906], ["O", 0.5329, 0.655, 0.6931], ["N", 0.3851, 0.6944, 0.7884], ["O", 0.8472, 0.8482, 0.6893], ["O", 0.5173, 0.5452, 0.6474], ["N", 0.4905, 0.4957, 0.9549], ["O", 0.6532, 0.8296, 0.9588], ["O", 0.8079, 0.1428, 0.6492], ["Sc", 0.6747, 0.9588, 0.8301], ["O", 0.0196, 0.0064, 0.6475], ["O", 0.1635, 0.7733, 0.856], ["O", 0.337, 0.896, 0.803], ["O", 0.0103, 0.4893, 0.9605], ["O", 0.3106, 0.1824, 0.9594], ["O", 0.2498, 0.1404, 0.766], ["O", 0.0846, 0.2109, 0.8102], ["O", 0.818, 0.6479, 0.9609], ["O", 0.0314, 0.539, 0.6491], ["O", 0.2133, 0.3148, 0.9098], ["O", 0.6687, 0.301, 0.6463], ["Ti", 0.5447, 0.6507, 0.7817], ["O", 0.6643, 0.1682, 0.7413], ["Ti", 0.3063, 0.3285, 0.9431], ["Ti", 0.8779, 0.3107, 0.8663], ["N", 0.1806, 0.0109, 0.6921], ["O", 0.4934, 0.0118, 0.649], ["O", 0.7775, 0.1578, 0.8438], ["O", 0.125, 0.4398, 0.7612], ["O", 0.8484, 0.2849, 0.9036], ["Ti", 0.6796, 0.1893, 0.6717], ["Sc", 0.5351, 0.5086, 0.7226], ["Sc", 0.0017, 0.2819, 0.9253], ["O", 0.6795, 0.6688, 0.7497], ["O", 0.8403, 0.6884, 0.6467], ["O", 0.6824, 0.9972, 0.6937], ["O", 0.9693, 0.9534, 0.9616], ["N", 0.0673, 0.0114, 0.8619], ["N", 0.9113, 0.0634, 0.9083], ["Ti", 0.8657, 0.7128, 0.7569], ["O", 0.3172, 0.673, 0.9603], ["N", 0.4018, 0.4997, 0.7564], ["Ti", 0.1823, 0.1884, 0.6763], ["O", 0.8847, 0.8437, 0.7853], ["Ti", 0.8545, 0.5209, 0.7006], ["Ti", 0.1686, 0.6907, 0.6672], ["Ti", 0.1127, 0.6, 0.875], ["O", 0.8035, 0.3393, 0.6945], ["O", 0.1768, 0.5452, 0.9107], ["O", 0.4509, 0.5856, 0.8955], ["O", 0.2844, 0.3378, 0.8534]]}, "definitions": "The barrier for holes is the channel's valence edge less the insulator's, and that for electrons is the insulator's conduction edge less the channel's. By our own rule, the glass's valence edge passes over one filled level for every 20 anions, which in oxides usually puts it 0.2 to 0.7 eV under the highest, and with nitrogen can put it further. Its conduction edge passes over up to as many empty levels that are spread over fewer than ten atoms.", "run_times": ["r²SCAN and HSE06 on the channel's crystal (4 atoms): 11 s on 16 vCPUs (Intel Xeon).", "melt, quench and vibrations of the glass with PET-MAD, 6 runs (109 atoms): 1,769 to 2,134 s each on 4 vCPUs (AMD EPYC).", "r²SCAN relaxation of the glass in the DFT code, 6 runs (109 atoms): 274 to 706 s each on 16 vCPUs (Intel Xeon).", "levels of the glass in the DFT code, once with HSE06 and twice with dielectric-dependent PBE0, 6 runs (109 atoms): 483 to 839 s each on 16 vCPUs (Intel Xeon).", "melt and quench of the insulator on the channel with PET-MAD, 10 runs (288 atoms): 1,456 to 1,763 s each on 16 vCPUs (AMD EPYC).", "r²SCAN relaxation of the stack in the DFT code, 10 runs (378 atoms): 336 to 962 s each on 16 vCPUs (AMD EPYC, Intel Xeon)."]}